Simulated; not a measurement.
{"formula": "RaSr3I8", "space_group": "R-3m", "property": "electric field gradients and quadrupole couplings", "method": {"name": "r²SCAN+rVV10", "program": "dft", "known_error": "In our tests on 74 crystals, 83 quadrupole couplings of various elements lay typically 10% from the measured ones, and within 25% four times in five, though small ones can be far off."}, "notes": ["The gradients are for atoms at rest. Vzz is the tensor's principal value of largest size. A coupling is the size of eQVzz/h, for the isotope's tabulated quadrupole moment Q (Stone, IAEA, INDC(NDS)-0833, 2021). A site's number counts its element's sites in the structure's order.", "Spin–orbit coupling is left out, which can move the gradients at and beside I. In our tests it moved some heavy elements' by next to nothing, and Bi's in Bi₂Se₃ by over half.", "We haven't compared a gradient at Ra with measurement, so the known error doesn't cover it.", "The remaining notes are on the crystal's structure and ground state.", "Nearly all the compounds of Ra from which the hull is built are copies of like elements' compounds, so a missing competing phase is likelier than usual.", "The gap of a halide in r²SCAN+rVV10 is typically 25 to 35% too narrow, by our tests.", "With spin–orbit coupling a gap in r²SCAN+rVV10 is usually too narrow, so it needn't be nearer the real one than the gap without."], "values": {"sites": {"Ra": {"Vzz_1e21_V_per_m2": 10.4, "asymmetry": 0.0}, "Sr": {"Vzz_1e21_V_per_m2": 2.24, "asymmetry": 0.41, "isotope": "87Sr", "quadrupole_coupling_size_MHz": 16.5, "highest_NQR_line_MHz": 2.71}, "I1": {"Vzz_1e21_V_per_m2": -5.23, "asymmetry": 0.0, "Vzz_axis": "along c", "isotope": "127I", "quadrupole_coupling_size_MHz": 86.9, "highest_NQR_line_MHz": 26.1}, "I2": {"Vzz_1e21_V_per_m2": 4.95, "asymmetry": 0.49, "Vzz_axis": "at right angles to c", "isotope": "127I", "quadrupole_coupling_size_MHz": 82.3, "highest_NQR_line_MHz": 23.7}}}, "structure": {"cell": {"a": 9.855, "c": 20.386}, "sites": [["Ra", "3a", 0, 0, 0], ["Sr", "9e", 0.5, 0, 0], ["I", "6c", 0, 0, 0.247], ["I", "18h", 0.1565, 0.8435, 0.5798]], "relaxed_in": "r²SCAN+rVV10", "starting_structure": "a guess, made by putting other elements into another crystal's structure, with its cell estimated from like compounds, by learned potentials and a fit to DFT's volumes"}, "ground_state": {"method": "r²SCAN+rVV10", "program": "dft", "energy_above_hull_meV_per_atom": 52, "magnetic_order": "none"}, "notes_on_the_results": {"notes": ["By Löwdin's projections, I1's p orbital along the axis of Vzz holds 1.82 electrons, and the two across it 1.79 each on average; I2's p orbital along the axis of Vzz holds 1.78 electrons, and the two across it 1.79 each on average. These counts move charge from anions to cations, so they compare only between sites with like neighbours, and to about 0.03 electron. In our tests an imbalance of under 0.2 electron followed the gradient poorly."]}, "run_times": {"this_property": ["r²SCAN+rVV10 single point with electric field gradients (12 atoms, 80 k-points): 68 s on 4 vCPUs (Intel Xeon).", "r²SCAN+rVV10 single point (12 atoms, 80 k-points): 91 s on 4 vCPUs (Intel Xeon).", "Together these used 11 vCPU-minutes."]}}